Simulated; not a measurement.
{"material": "amorphous Si₃₆Al₃₅Ti₂₂P₇ oxide", "nominal_atomic_percent": {"Al": 12.24, "O": 65.03, "P": 2.45, "Si": 12.59, "Ti": 7.69}, "how_its_cells_were_made": "The learned potential PET-MAD-S 1.6 cooled 6 melts of about 100 atoms (starting temperature 3700 to 4000 K) at 81 to 89 K/ps, with its pressure corrected to DFT's, to 45% of their starting temperature, and then to 300 K in a few ps. VASP, in r²SCAN+rVV10 without spin, then relaxed each glass's atoms and volume at 0 K. Springs kept the hot anions from pairing. So fast a quench leaves more disorder than a real glass has, and the composition may really crystallise or unmix.", "cell": "Number 3 of 6. One cell's values scatter about the glass's.", "atoms_in_the_cell": {"Al": 12, "O": 65, "P": 2, "Si": 13, "Ti": 8}, "structure": {"method": "A learned potential's quench, last relaxed in r²SCAN+rVV10 by our DFT code.", "cubic_cell_side_angstrom": 11.038, "positions_angstrom": {"Al": [[9.6, 4.76, 4.67], [3.06, 7.77, 3.56], [5.26, 2.79, 3.35], [1.08, 10.45, 2.42], [9.86, 10.44, 0.71], [9.89, 0.39, 8.6], [7.71, 1.66, 10.42], [2.07, 3.56, 0.02], [9.85, 8.55, 3.37], [2.83, 7.99, 6.69], [2.92, 4.52, 4.23], [2.54, 8.75, 0.8]], "O": [[2.16, 8.93, 2.61], [5.87, 2.6, 1.78], [10.96, 5.38, 5.67], [6.58, 2.47, 4.45], [3.05, 9.52, 7.45], [10.72, 11.01, 10.17], [4.24, 9.12, 0.89], [3.73, 3.2, 0.3], [1.71, 10.49, 0.66], [5.04, 2.24, 6.83], [1.25, 7.34, 6.31], [2.0, 4.93, 9.98], [4.24, 6.95, 2.68], [3.22, 6.76, 8.01], [0.43, 7.1, 8.94], [9.56, 7.65, 6.85], [5.16, 5.1, 7.99], [6.52, 10.3, 0.26], [9.69, 5.15, 8.37], [9.64, 9.5, 4.84], [5.39, 7.54, 7.18], [7.3, 5.46, 10.06], [1.84, 0.45, 3.54], [5.25, 5.51, 0.74], [5.5, 10.4, 4.68], [11.02, 1.49, 7.87], [7.48, 9.16, 6.36], [10.4, 4.98, 3.07], [8.41, 7.75, 2.88], [2.53, 8.69, 9.92], [2.24, 1.24, 5.98], [8.74, 1.27, 3.44], [2.59, 3.0, 8.11], [8.33, 5.91, 4.81], [8.6, 0.88, 0.8], [0.98, 4.04, 1.4], [7.11, 9.08, 9.09], [4.52, 10.36, 9.61], [4.36, 0.73, 0.77], [9.12, 3.18, 5.14], [10.57, 9.5, 2.1], [1.98, 3.09, 4.03], [1.85, 7.11, 0.61], [9.98, 5.22, 0.53], [8.18, 0.66, 9.02], [5.68, 10.74, 7.15], [6.35, 7.7, 4.49], [2.09, 0.14, 9.13], [7.65, 0.94, 5.93], [1.29, 2.05, 10.62], [6.65, 5.71, 2.86], [0.03, 7.47, 3.92], [5.06, 6.92, 9.62], [8.77, 3.04, 10.11], [6.06, 2.1, 10.31], [9.41, 10.18, 7.48], [3.56, 4.48, 5.84], [3.68, 8.23, 5.17], [4.4, 4.4, 3.17], [2.16, 6.14, 4.13], [4.18, 1.71, 4.24], [9.63, 3.13, 1.75], [8.91, 9.22, 11.0], [6.8, 7.67, 0.31], [10.83, 0.77, 1.76]], "P": [[4.78, 6.57, 8.14], [10.57, 4.38, 1.68]], "Si": [[5.12, 5.69, 2.35], [2.51, 1.61, 4.38], [4.99, 2.23, 0.48], [9.46, 1.56, 2.03], [1.21, 0.49, 10.54], [6.15, 6.35, 10.74], [4.89, 10.37, 0.19], [9.13, 9.1, 6.27], [7.37, 9.04, 10.71], [3.13, 9.85, 9.0], [8.13, 2.0, 4.76], [7.5, 6.78, 3.75], [0.79, 6.58, 4.94]], "Ti": [[10.65, 6.42, 7.52], [1.74, 1.51, 7.66], [7.29, 10.38, 7.86], [4.1, 3.66, 7.28], [1.93, 6.7, 9.93], [5.73, 0.94, 5.66], [8.97, 4.75, 9.99], [5.64, 8.86, 5.58]]}}, "density": {"method": "The volume that VASP's r²SCAN+rVV10 gave after the learned potential's quench.", "known_error": "It was 4% from the measured density (root mean square) in 45 oxide glasses and dense films.", "g_per_cm3": 2.68}, "thermal_conductivity": {"method": "Calculated by the harmonic theory of Allen and Feldman, in r²SCAN+rVV10 without spin, by our plane-wave PAW DFT code. That relaxed the cell's atoms again at its volume, to 0.003 eV/Å, and found its force constants by perturbation theory, at 500 eV and Γ. They were interpolated to 4×4×4 wavevectors, with the long-ranged forces of the Born charges. A mode's diffusivity sums its couplings to the others by the heat flux, and we gave that sum's delta function a Gaussian's standard deviation of 1.4 meV, which is four spacings of the lower half of the modes. The modes have Bose–Einstein statistics, and the structure is frozen at every temperature. Anharmonicity, the long free paths of sound waves, any electrons' heat and a film's interfaces are left out.", "known_error": "It usually reads low, and it failed its check on films. For about 55 bulk oxide glasses at room temperature, it gave a median 0.8 of the measured value, and 0.65 to 1.1 for eight in ten. About a quarter of those were measured as diffusivities, which we multiplied by our own heat capacities. For 19 oxide and nitride films the median was 0.8 too, but that range was 0.5 to 1.6, and it predicted the changes between one laboratory's films no better than assuming none. In–Zn and In–Ga–Zn oxides read 0.45 to 0.75, and no oxide of Hf or Zr could be checked. Other temperatures are nearly unchecked, and the cold values can be much lower still, as Si₃N₄'s was at 100 K.", "at_300_k_w_per_m_k": 0.917, "along_x_y_and_z_at_300_k_w_per_m_k": [0.968, 0.899, 0.885], "by_temperature_w_per_m_k": {"100 K": 0.455, "150 K": 0.634, "200 K": 0.759, "250 K": 0.85, "300 K": 0.917, "400 K": 1.01, "500 K": 1.06, "600 K": 1.1}}, "dielectric_response": {"method": "Perturbation theory in r²SCAN+rVV10 by our DFT code, on a shifted 2×2×2 mesh, with the ions' part from the harmonic modes at Γ. One soft mode can dominate that part in a cell.", "known_error": "These weren't themselves checked against measurements. In 356 oxide cells both constants were a median 2% above those of a method in VASP, whose static constant erred by about 25% against measured oxides. That one was 1.6 to 1.8 times too high for five of nine films with much La or Zr, and only 0.4 to 0.6 of the four highest measured constants, those of Nb₂O₅, SrTa₂O₆, LaLuO₃ and a bismuth borate.", "electronic_dielectric_constant": 2.77, "static_dielectric_constant": 6.88, "mean_born_charges_e": {"Al": 2.89, "O": -1.81, "P": 3.89, "Si": 3.31, "Ti": 4.05}}, "run_times": ["r²SCAN+rVV10 relaxation, perturbation theory with a field and Allen–Feldman sums in our DFT code (100 atoms): 454 s on 16 vCPUs (AMD EPYC)."]}